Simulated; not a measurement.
{"formula": "CuInSiTe4", "space_group": "I-4", "property": "Seebeck coefficient against doping and temperature", "of": {"carriers": "electrons"}, "method": {"name": "Boltzmann equation at a constant relaxation time, on r²SCAN's bands with spin–orbit coupling and without rVV10", "program": "The DFT code and BoltzTraP2 26.3.1", "known_error": "In our only tests with gaps over 1 eV in r²SCAN, on three oxides and TiCoSb, whose gaps reach 2.2 eV, it fell short of all 14 measured coefficients, typically by a third."}, "notes": ["BoltzTraP2 interpolated the bands from 273 k-points that symmetry leaves distinct, and misses further points near the edges by about 1 meV.", "Each mass is that of one parabolic band with as many electrons and the same conductivity or Seebeck coefficient. Those are of the electrons alone, and count the undoped crystal's own among them.", "The values without an axis are for grains of all orientations side by side.", "While one sign of carrier conducts, the coefficient depends on how the relaxation time changes with energy, and not on its length. The second set of values has scattering in proportion to the density of states, which in doped crystals missed measurements by more, nearly always falling short, and sometimes had the wrong sign.", "Doping only moves the Fermi level in the static crystal's bands, which is crude at 10²¹ per cm³. Phonon drag and polarons are left out, and whether the crystal can be so doped or so heated isn't calculated.", "The remaining notes are on the crystal's structure and ground state.", "r²SCAN+rVV10 puts Cu's and Ag's filled d levels too high, so such a compound's gap is typically 0.6 to 1.1 eV too narrow, and can close.", "With spin–orbit coupling a gap in r²SCAN+rVV10 is usually too narrow, so it needn't be nearer the real one than the gap without."], "caution": "Some of these results are doubtful; see the notes after them.", "structure": {"cell": {"a": 6.192, "c": 11.266}, "sites": [["Cu", "2a", 0, 0, 0], ["In", "2b", 0, 0, 0.5], ["Si", "2c", 0, 0.5, 0.25], ["Te", "8g", 0.2335, 0.2324, 0.1383]], "relaxed_in": "r²SCAN+rVV10", "starting_structure": "a calculated one, made by putting other elements into a structure from the Materials Project or the Crystallography Open Database and relaxing it with the learned potential PET-OMat"}, "values": {"net_doping_per_cm3": [1e+18, 1e+19, 1e+20, 1e+21], "seebeck_coefficient_microvolt_per_K": {"300 K": [-524, -328, -152, -51], "600 K": [-630, -433, -243, -98], "900 K": [-664, -497, -303, -136]}, "seebeck_coefficient_with_scattering_by_density_of_states_microvolt_per_K": {"300 K": [-457, -264, -98, -7], "600 K": [-552, -355, -167, -29], "900 K": [-534, -412, -220, -58]}, "seebeck_coefficient_by_axis_microvolt_per_K": {"a": {"300 K": [-526, -330, -154, -54], "600 K": [-635, -438, -249, -103], "900 K": [-674, -504, -310, -141]}, "c": {"300 K": [-520, -325, -146, -37], "600 K": [-613, -415, -224, -78], "900 K": [-627, -473, -279, -113]}}, "conductivity_over_relaxation_time_1e18_per_ohm_m_s": {"300 K": [0.047, 0.47, 4.8, 39], "600 K": [0.044, 0.44, 4.4, 36], "900 K": [0.04, 0.39, 3.8, 32]}, "conductivity_over_relaxation_time_by_axis_1e18_per_ohm_m_s": {"a": {"300 K": [0.053, 0.53, 5.4, 47], "600 K": [0.051, 0.51, 5.1, 43], "900 K": [0.048, 0.46, 4.5, 39]}, "c": {"300 K": [0.036, 0.36, 3.6, 22], "600 K": [0.031, 0.31, 3.0, 20], "900 K": [0.026, 0.25, 2.4, 17]}}, "undoped_seebeck_coefficient_microvolt_per_K": {"600 K": -97, "900 K": -123}, "undoped_seebeck_coefficient_with_scattering_by_density_of_states_microvolt_per_K": {"600 K": 538, "900 K": 231}, "undoped_seebeck_coefficient_by_axis_microvolt_per_K": {"a": {"600 K": -132, "900 K": -182}, "c": {"600 K": 4, "900 K": 51}}, "undoped_conductivity_over_relaxation_time_1e18_per_ohm_m_s": {"600 K": 0.00016, "900 K": 0.011}, "undoped_conductivity_over_relaxation_time_by_axis_1e18_per_ohm_m_s": {"a": {"600 K": 0.00018, "900 K": 0.012}, "c": {"600 K": 0.00012, "900 K": 0.0081}}, "undoped_carriers_of_each_sign_per_cm3": {"600 K": 1900000000000000.0, "900 K": 1.6e+17}, "fermi_level_above_the_conduction_band_bottom_eV": {"300 K": [-0.09, -0.03, 0.06, 0.23], "600 K": [-0.24, -0.12, 0.01, 0.21], "900 K": [-0.42, -0.24, -0.06, 0.18]}, "conductivity_mass_in_electron_masses": {"300 K": [0.59, 0.59, 0.59, 0.73], "600 K": [0.63, 0.63, 0.65, 0.79], "900 K": [0.73, 0.73, 0.74, 0.89]}, "seebeck_mass_in_electron_masses": {"300 K": [1.3, 1.3, 1.3, 1.7], "600 K": [1.4, 1.4, 1.5, 1.8], "900 K": [1.6, 1.6, 1.6, 1.8]}, "highest_power_factor_over_relaxation_time_1e10_W_per_m_K2_s": {"300 K": 12, "600 K": 36, "900 K": 59}, "doping_at_that_power_factor_per_cm3": {"300 K": 3e+20, "600 K": 6e+20, "900 K": 8e+20}, "seebeck_coefficient_at_that_power_factor_microvolt_per_K": {"300 K": -90, "600 K": -125, "900 K": -148}, "with_a_coefficient_of_at_least_100_microvolt_per_K": {"highest_power_factor_over_relaxation_time_1e10_W_per_m_K2_s": {"300 K": 12}, "doping_at_that_power_factor_per_cm3": {"300 K": 3e+20}, "seebeck_coefficient_at_that_power_factor_microvolt_per_K": {"300 K": -100}}, "gap_of_these_bands_eV": 1.06}, "ground_state": {"method": "r²SCAN+rVV10", "program": "dft", "energy_above_hull_meV_per_atom": 18, "magnetic_order": "none"}, "notes_on_the_results": {"notes": ["The undoped crystal's own electrons and holes change the coefficient by 10 μV/K or more up to 10¹⁸ per cm³ at 900 K, and the second set's often at heavier doping and lower temperature too. Those values hang on the gap, and on giving electrons and holes the same relaxation time. r²SCAN usually makes a gap too narrow. HSE06 gives these bands a gap of 1.51 eV.", "The bands have a gap of 1.06 eV, against a gap of 1.26 eV without spin–orbit coupling.", "Within 0.3 eV of their bottom, the conduction bands have minima at a point near k = (0.01, 0, 0.9) (one valley, in one spin–orbit branch), at a point near k = (0, 0, 0.89) (2 valleys, in one spin–orbit branch), at a point near k = (0.53, 0.47, 0) (2 valleys, in one spin–orbit branch, 0.01 eV higher), at the zone-boundary point k = (0, 0, 1) (one valley, 0.04 eV higher) and further off at other points. Here k is in the reciprocal axes of the conventional cell. Valleys with a barrier of under 15 meV between them count as one. Where the coupling parts the spins, a valley that is named for a point may lie beside it.", "The undoped values hang on the gap, and the coefficient above all on the assumption that electrons and holes have the same relaxation time. At 600 and 900 K the two sets disagree even in its sign, so the bands alone don't settle it. At 600 K they hold only for a perfect crystal, since a real one's defects can outnumber so few carriers. At 600 K the coefficient can be tens of μV/K off, since the sums count no state over 18 kT from the Fermi level. At 300 K the gap is too wide for the sums to give them.", "The highest power factor is sought among the dopings of 10¹⁷ to 10²¹ per cm³ that give the coefficient the carriers' own sign, and leave the Fermi level within 0.5 eV of the gap. At 300 K its coefficient is under 100 μV/K in size, so the carriers' own conduction of heat would leave a poor thermoelectric."]}, "run_times": {"this_property": ["r²SCAN single point, 2 runs (7 atoms): 12 s (4×4×4 k-mesh) and 17 s (200 k-points) on 4 vCPUs (AMD EPYC).", "r²SCAN single point with band energies, 3 runs (7 atoms, 4×4×4 k-mesh): from 11 s (bands at 6 k-points) to 23 s (bands at 62 k-points) on 4 vCPUs (AMD EPYC), summing to 47 s.", "r²SCAN+SOC single point with band energies, 3 runs (7 atoms, 4×4×4 k-mesh): from 18 s (bands at 34 k-points) to 45 s (bands at 150 k-points) on 16 vCPUs, summing to 93 s.", "r²SCAN+SOC single point with band energies (7 atoms, 4×4×4 k-mesh, bands at 5 k-points): 34 s on 4 vCPUs (Intel Xeon).", "BoltzTraP2, band interpolation and Boltzmann transport (7 atoms, 16 bands, 273 irreducible k-points): 13 s on 4 vCPUs (Intel Xeon).", "BoltzTraP2, band interpolation and search for valleys (7 atoms, 16 bands, 273 irreducible k-points): 10 s on 4 vCPUs (Intel Xeon).", "Together these used 34 vCPU-minutes."]}}